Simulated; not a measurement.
{"formula": "Rb3Li2F6", "space_group": "Fmmm", "property": "electric field gradients and quadrupole couplings", "method": {"name": "r²SCAN", "program": "dft", "known_error": "In our tests on 74 crystals, none a known magnet or with a U, 83 quadrupole couplings lay typically 10% from the measured ones, but small ones can be far off, and in four salts with nearly degenerate d orbitals Fe's Mössbauer splittings were mostly 1.6 to 3 times too large."}, "notes": ["The gradients are for atoms at rest. Vzz is the tensor's principal value of largest size. A coupling is the size of eQVzz/h, for the isotope's tabulated quadrupole moment Q (Stone, IAEA, INDC(NDS)-0833, 2021). A site's number counts its element's sites in the structure's order.", "The gradients are those of the magnetic state, whose order, uneven filling of the orbitals or slight distortion can give a site a gradient or an asymmetry that the structure's symmetry forbids. Where it makes a site's atoms differ, the largest is given. An NQR line leaves out the hyperfine field of that order, which would split it.", "The remaining notes are on the crystal's structure and ground state.", "r²SCAN can give a metal moments that are too large, or that the real one lacks, and can choose the wrong order."], "caution": "The crystal's structure or ground state is in some doubt; see the notes after the results.", "structure": {"cell": {"a": 5.437, "b": 5.767, "c": 22.647}, "sites": [["Rb", "4a", 0, 0, 0], ["Rb", "8i", 0, 0, 0.1838], ["Li", "8i", 0, 0, 0.3919], ["F", "8i", 0, 0, 0.3097], ["F", "16j", 0.25, 0.25, 0.0882]], "relaxed_in": "r²SCAN", "starting_structure": "a calculated one from the Alexandria database"}, "values": {"sites": {"Rb1": {"Vzz_1e21_V_per_m2": -9.53, "asymmetry": 0.17, "isotope": "87Rb", "quadrupole_coupling_size_MHz": 30.8, "highest_NQR_line_MHz": 15.5}, "Rb2": {"Vzz_1e21_V_per_m2": -1.25, "asymmetry": 0.36, "isotope": "87Rb", "quadrupole_coupling_size_MHz": 4.04, "highest_NQR_line_MHz": 2.07}, "Li": {"Vzz_1e21_V_per_m2": -0.03}, "F1": {"Vzz_1e21_V_per_m2": 2.64, "asymmetry": 0.45}, "F2": {"Vzz_1e21_V_per_m2": 10.3, "asymmetry": 0.13}}}, "ground_state": {"method": "r²SCAN", "program": "dft", "energy_above_hull_meV_per_atom": 49, "magnetic_order": "ferromagnetic", "kind_of_order_is_decided_in_this_method": false}, "notes_on_the_results": {"notes": ["At Rb1, Rb2, F1 and F2, a coarser mesh of k-points may change the gradient by up to a quarter, or by 0.04 × 10²¹ V/m² where it is small.", "At Li the asymmetry comes out as 0.47, with Vzz along b, and 7Li's coupling and highest NQR line as 0.026 and 0.013 MHz. Only Vzz is given as a value, and it shows only that the gradient is near zero, since in a metal so small a one may be mostly the k-mesh's noise.", "The remaining notes are on the crystal's structure and ground state.", "The crystal's relaxation began in space group I4/mmm with 11 atoms in the primitive cell, and didn't keep that symmetry.", "The magnetic order is undecided, since the lowest states are too close to rank with confidence.", "The ground state's Fermi level lies about 0.3 eV below a gap of about 6.5 eV, with 1 hole between them for every 11 atoms. The crystal's carriers and moments are those of holes in its anions' p bands. A functional without exact exchange spreads such holes too far, and so can a hybrid on the same symmetric structure. A real crystal would probably trap them, on single anions or in bonds between two, and not be a magnetic metal."]}, "run_times": {"this_property": ["r²SCAN single point with electric field gradients, 2 runs (22 atoms, spin-polarised): 67 s (280 k-points) and 1.8 min (540 k-points) on 16 vCPUs (Intel Xeon)."]}}